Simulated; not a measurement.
{"formula": "Rb2Ca2O3", "space_group": "P2_1/c", "property": "band gap", "method": {"name": "HSE06, without phonons or spin–orbit coupling, but for the values that name the coupling", "program": "dft", "known_error": "In our tests on 150 semiconductors to which it gave 1 to 4 eV, HSE06 missed the measured gap by 0.3 eV on average, and was up to about 1 eV too narrow in ionic ones."}, "notes": ["Coordinates of k are in the reciprocal axes of the conventional cell."], "structure": {"cell": {"a": 6.64, "b": 7.002, "c": 6.899, "beta": 115.44}, "sites": [["Rb", "4e", 0.1806, 0.1448, 0.4272], ["Ca", "4e", 0.3342, 0.616, 0.5712], ["O", "2a", 0, 0, 0], ["O", "4e", 0.4095, 0.6203, 0.2778]], "relaxed_in": "r²SCAN", "starting_structure": "a calculated one, made by putting other elements into a structure from the Materials Project or the Crystallography Open Database and relaxing it with the learned potential PET-OMat"}, "values": {"band_gap_eV": 3.88, "gap_type": "indirect", "valence_top_at": "zone-boundary point k = (0.5, 0.5, −0.5)", "conduction_bottom_at": "Γ", "least_direct_gap_eV": 3.95, "least_direct_gap_at": "Γ", "band_gap_with_spin_orbit_eV": 3.87}, "ground_state": {"method": "r²SCAN", "program": "dft", "energy_above_hull_meV_per_atom": 65, "band_gap_eV": 3.05, "magnetic_order": "none"}, "notes_on_the_results": {"notes": ["The gap with spin–orbit coupling is HSE06's, less the 0.01 eV that the coupling takes from the gap in r²SCAN on this structure."]}, "run_times": {"this_property": ["HSE06 single point with band energies (14 atoms, 20 k-points, bands at 7 k-points): 16 s on 16 vCPUs (AMD EPYC).", "r²SCAN+SOC single point with band energies (14 atoms, 32 k-points, with a search for the band edges over many further k-points): 30 s on 16 vCPUs (Intel Xeon).", "Together these used 12 vCPU-minutes.", "Of these, the runs added for a study of the band edges with spin–orbit coupling (methods run: r²SCAN+SOC) used 8.0 vCPU-minutes.", "A calculation may also rest on runs that weren't added for it."]}}